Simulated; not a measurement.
{"formula": "UPu4O10", "space_group": "I4/m", "property": "band gap", "method": {"name": "HSE06, without phonons or spin–orbit coupling", "program": "dft", "known_error": "In our tests on four magnetic dioxides of actinides, HSE06 missed the measured gap by 0.3 eV on average."}, "notes": ["The least direct gap is taken within one spin.", "HSE06's band edges were sought on its k-mesh, at points where the ground state's bands lie at or near their edges, and where its own levels pointed to a narrower gap. So a place that symmetry doesn't fix is usually taken from those bands, and is only rough.", "HSE06 with spin–orbit coupling isn't set up here for magnets.", "Spin–orbit coupling, which is left out, splits a partly filled f shell, and may change this gap markedly.", "Coordinates of k are in the reciprocal axes of the conventional cell.", "The remaining notes are on the crystal's structure and ground state.", "A partly filled 5f shell has several states in r²SCAN, and a calculation can end in one that is up to 0.1 eV per atom above the lowest, with another gap and another ranking of the magnetic orders.", "The ground state's moments on uranium and plutonium are the spins alone, without the orbital moments that spin–orbit coupling brings. The real moments on uranium and plutonium, and their order, may be quite different, or they may vanish.", "r²SCAN can give a metal moments that are too large, or that the real one lacks, and can choose the wrong order."], "caution": "The crystal's structure or ground state is in some doubt; see the notes after the results.", "values": {"band_gap_eV": 0.66, "gap_type": "indirect, but nearly direct", "valence_top_at": "near k = (0.47, 0.49, 0.34)", "conduction_bottom_at": "near k = (0, 0, 0.43)", "least_direct_gap_eV": 0.68, "least_direct_gap_at": "near k = (0.07, 0, 0.49)", "band_gap_with_spin_orbit_eV": null}, "structure": {"cell": {"a": 8.55, "c": 5.404}, "sites": [["U", "2a", 0, 0, 0], ["Pu", "8h", 0.1989, 0.4006, 0], ["O", "4d", 0, 0.5, 0.25], ["O", "16i", 0.0979, 0.198, 0.2451]], "relaxed_in": "r²SCAN", "starting_structure": "a calculated one from the Alexandria database"}, "ground_state": {"method": "r²SCAN", "program": "dft", "energy_above_hull_meV_per_atom": 5, "band_gap_eV": 0.0, "band_gap_with_spin_orbit_eV": 0.0, "magnetic_order": "ferromagnetic", "kind_of_order_is_decided_in_this_method": false}, "notes_on_the_results": {"notes": ["Both edges belong to the majority spin.", "The structure was relaxed as a metal's, since r²SCAN leaves it no gap.", "The remaining notes are on the crystal's structure and ground state.", "The magnetic order is undecided, since the lowest states are too close to rank with confidence.", "A distortion to a lower symmetry shifts atoms by up to 0.03 Å, which is averaged out in the structure that is given.", "The ground state's Fermi level lies about 0.2 eV above a gap of about 0.5 eV, with 2 electrons between them for every 15 atoms. r²SCAN puts the filled 5f levels of uranium and plutonium too high and the empty ones too low, which can close a gap, and then makes its magnetic order unreliable. Such salts are usually insulators, so the real crystal may well have a gap.", "Spin–orbit coupling takes the ground state's density of states at the Fermi level from 0.54 to 0.67 per eV per atom."]}, "run_times": {"this_property": ["HSE06 single point with band energies, 3 runs (15 atoms, 5×5×5 k-mesh, spin-polarised): from 18 min (bands at 9 k-points) to 24 min (bands at 16 k-points) on 16 vCPUs (Intel Xeon), summing to 65 min.", "PBEsol+U single point, 2 runs (15 atoms, 3×3×3 k-mesh, spin-polarised): 19 s to 2.3 min each on 4 vCPUs (Intel Xeon).", "PBEsol+U search for the lowest filling of the orbitals (15 atoms, 3×3×3 k-mesh, spin-polarised, light settings): 3.6 min on 4 vCPUs (Intel Xeon).", "Together these used 18 vCPU-hours."]}}